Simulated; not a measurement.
{"formula": "La3YAg2", "space_group": "Pmc2_1", "property": "plasma frequency and Fermi velocity", "method": {"name": "r²SCAN", "program": "The DFT code and BoltzTraP2 26.3.1", "known_error": "In our tests on 28 metals, its plasma frequencies missed the measured ones by 13% in the median and were mostly too high, most of all in the magnets Fe and FeSn, at 1.7 and 2.6 times the measured."}, "notes": ["BoltzTraP2 interpolated the bands from 260 irreducible k-points. The sums over the Fermi surface are at 300 K, without spin–orbit coupling. The plasma frequency is Drude's, unscreened. All electrons are taken to have one mean free path λ, which isn't calculated. Correlations that make electrons heavier are left out."], "structure": {"cell": {"a": 5.294, "b": 9.543, "c": 7.166}, "sites": [["La", "2a", 0, 0.0716, 0], ["La", "2a", 0, 0.3366, 0.3417], ["La", "2b", 0.5, 0.1653, 0.6578], ["Y", "2b", 0.5, 0.4366, 0.0067], ["Ag", "2a", 0, 0.3534, 0.7746], ["Ag", "2b", 0.5, 0.1617, 0.228]], "relaxed_in": "r²SCAN", "starting_structure": "a calculated one from the Alexandria database"}, "values": {"plasma_frequency_eV": 2.32, "rms_fermi_velocity_1e5_m_per_s": 2.55, "resistivity_times_mean_free_path_1e-16_ohm_m2": 24.3, "lowest_plasma_frequency_eV": 1.85, "highest_plasma_frequency_eV": 2.68, "resistivity_times_mean_free_path_along_best_axis_1e-16_ohm_m2": 19.0, "resistivity_times_mean_free_path_along_worst_axis_1e-16_ohm_m2": 36.5}, "ground_state": {"method": "r²SCAN", "program": "dft", "energy_above_hull_meV_per_atom": 19, "magnetic_order": "none"}, "notes_on_the_results": {"notes": ["The plasma frequency is 2.68 eV along c, 2.36 along a and 1.85 along b, with a root mean square of 2.32. On their own k-mesh, these sums have 0.96 states per eV and atom at the Fermi level.", "The resistivity times λ is 19.0 × 10⁻¹⁶ Ω m² along c, 23.2 along a and 36.5 along b, with a harmonic mean of 24.3."]}, "run_times": {"this_property": ["r²SCAN single point with band energies, 5 runs (12 atoms, 120 k-points): from 20 s (bands at 48 k-points) to 57 s (bands at 320 k-points) on 16 vCPUs (AMD EPYC), summing to 3.5 min.", "BoltzTraP2, band interpolation and Boltzmann transport, 3 runs (12 atoms, 9 bands): from 2 s (48 irreducible k-points) to 3 s (260 irreducible k-points) on 4 vCPUs (Intel Xeon), summing to 7 s.", "Together these used 56 vCPU-minutes."]}}